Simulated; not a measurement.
{"formula": "NaLaSe2", "space_group": "R-3m", "property": "Bader charges", "method": {"name": "r²SCAN+rVV10, with Bader's analysis of the density", "program": "our DFT code", "known_error": "In our tests on over 100 crystals, our DFT code's and VASP's mean charges of an element differed by 0.01 e in the median, and by about 0.3 e at most, in perchlorates, where our DFT code's match a calculation with all the electrons."}, "notes": ["A Bader charge is not an oxidation state: in a salt it's usually smaller, and in an alloy it also counts how the atoms share the space.", "Our own script averages the atoms' charges, and gives any maximum of the density on a bond between two like atoms of a non-metal or metalloid to those atoms.", "The remaining notes are on the crystal's structure and ground state.", "The gap in r²SCAN+rVV10 is typically 20 to 30% too narrow, by our tests."], "structure": {"cell": {"a": 4.351, "c": 20.517}, "sites": [["Na", "3a", 0, 0, 0], ["La", "3b", 0, 0, 0.5], ["Se", "6c", 0, 0, 0.2474]], "relaxed_in": "r²SCAN+rVV10", "starting_structure": "a calculated one from the Materials Project"}, "values": {"mean_charges_e": {"Na": 0.86, "La": 1.84, "Se": -1.35}, "mean_basin_volumes_Å3": {"Na": 9.9, "La": 22.0, "Se": 40.1}}, "ground_state": {"method": "r²SCAN+rVV10", "program": "our DFT code", "energy_above_hull_meV_per_atom": 0, "magnetic_order": "none"}, "run_times": {"this_property": ["Our DFT code, r²SCAN+rVV10 single point with Bader charges (4 atoms, 392 k-points): 11 s on 4 vCPUs (AMD EPYC)."]}}